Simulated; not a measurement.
{"formula": "Ca5GeSe6", "space_group": "C2/m", "property": "Seebeck coefficient against doping and temperature", "of": {"carriers": "holes"}, "method": {"name": "Boltzmann equation at a constant relaxation time, on r²SCAN's bands with spin–orbit coupling and without rVV10", "program": "The DFT code and BoltzTraP2 26.3.1", "known_error": "In our only tests with gaps over 1 eV in r²SCAN, on three oxides and TiCoSb, whose gaps reach 2.2 eV, it fell short of all 14 measured coefficients, typically by a third."}, "notes": ["BoltzTraP2 interpolated the bands from 472 k-points that symmetry leaves distinct, and misses further points near the edges by about 1 meV.", "Each mass is that of one parabolic band with as many holes and the same conductivity or Seebeck coefficient.", "The values without an axis are for grains of all orientations side by side. In so low a symmetry the axes are the conductivity's principal ones, which are found anew at each doping and temperature.", "While one sign of carrier conducts, the coefficient depends on how the relaxation time changes with energy, and not on its length. The second set of values has scattering in proportion to the density of states, which in doped crystals missed measurements by more, nearly always falling short, and sometimes had the wrong sign.", "The highest power factor is sought among the dopings of 10¹⁷ to 10²¹ per cm³ that give the coefficient the carriers' own sign, and leave the Fermi level within 0.5 eV of the gap.", "Doping only moves the Fermi level in the static crystal's bands, which is crude at 10²¹ per cm³. Phonon drag and polarons are left out, and whether the crystal can be so doped or so heated isn't calculated.", "The remaining notes are on the crystal's structure and ground state.", "The gap in r²SCAN+rVV10 is typically 20 to 30% too narrow, by our tests."], "structure": {"cell": {"a": 7.191, "b": 12.453, "c": 7.19, "beta": 109.47}, "sites": [["Ca", "2a", 0, 0, 0], ["Ca", "4g", 0, 0.3338, 0], ["Ca", "4h", 0, 0.1667, 0.5], ["Ge", "2d", 0, 0.5, 0.5], ["Se", "4i", 0.2543, 0, 0.7459], ["Se", "8j", 0.2461, 0.3361, 0.7469]], "relaxed_in": "r²SCAN+rVV10", "starting_structure": "a calculated one from the Alexandria database"}, "values": {"net_doping_per_cm3": [1e+18, 1e+19, 1e+20, 1e+21], "seebeck_coefficient_microvolt_per_K": {"300 K": [655, 457, 265, 106], "600 K": [740, 541, 344, 153], "900 K": [771, 573, 375, 176]}, "seebeck_coefficient_with_scattering_by_density_of_states_microvolt_per_K": {"300 K": [580, 382, 195, 74], "600 K": [700, 502, 308, 143], "900 K": [761, 563, 366, 183]}, "seebeck_coefficient_by_axis_microvolt_per_K": {"best conducting": {"300 K": [638, 440, 247, 84], "600 K": [722, 523, 326, 141], "900 K": [760, 562, 364, 170]}, "second": {"300 K": [658, 460, 269, 109], "600 K": [739, 540, 343, 149], "900 K": [768, 570, 371, 172]}, "third": {"300 K": [694, 497, 308, 138], "600 K": [771, 573, 374, 172], "900 K": [791, 592, 393, 189]}}, "conductivity_over_relaxation_time_1e18_per_ohm_m_s": {"300 K": [0.012, 0.12, 1.1, 9.1], "600 K": [0.0091, 0.091, 0.89, 8.0], "900 K": [0.0077, 0.077, 0.76, 7.0]}, "conductivity_over_relaxation_time_by_axis_1e18_per_ohm_m_s": {"best conducting": {"300 K": [0.018, 0.18, 1.7, 11], "600 K": [0.012, 0.12, 1.1, 9.3], "900 K": [0.0092, 0.092, 0.9, 8.0]}, "second": {"300 K": [0.011, 0.11, 1.1, 9.0], "600 K": [0.0088, 0.088, 0.87, 7.7], "900 K": [0.0074, 0.074, 0.73, 6.7]}, "third": {"300 K": [0.0066, 0.066, 0.65, 7.1], "600 K": [0.0068, 0.068, 0.68, 6.8], "900 K": [0.0065, 0.065, 0.65, 6.3]}}, "fermi_level_below_the_valence_band_top_eV": {"300 K": [-0.13, -0.07, -0.01, 0.08], "600 K": [-0.33, -0.21, -0.09, 0.05], "900 K": [-0.54, -0.36, -0.18, 0.02]}, "conductivity_mass_in_electron_masses": {"300 K": [2.4, 2.4, 2.5, 3.1], "600 K": [3.1, 3.1, 3.2, 3.5], "900 K": [3.7, 3.7, 3.7, 4.0]}, "seebeck_mass_in_electron_masses": {"300 K": [3.5, 3.5, 3.6, 3.9], "600 K": [3.4, 3.4, 3.4, 3.1], "900 K": [2.9, 2.9, 2.8, 2.6]}, "highest_power_factor_over_relaxation_time_1e10_W_per_m_K2_s": {"300 K": 11, "600 K": 19, "900 K": 22}, "doping_at_that_power_factor_per_cm3": {"300 K": 5e+20, "600 K": 7e+20, "900 K": 9e+20}, "seebeck_coefficient_at_that_power_factor_microvolt_per_K": {"300 K": 148, "600 K": 178, "900 K": 190}, "gap_of_these_bands_eV": 2.5}, "ground_state": {"method": "r²SCAN+rVV10", "program": "dft", "energy_above_hull_meV_per_atom": 40, "magnetic_order": "none"}, "notes_on_the_results": {"notes": ["The bands have a gap of 2.50 eV, against a gap of 2.51 eV without spin–orbit coupling.", "Within 0.3 eV of their top, the valence bands have maxima at a point near k = (0.23, 0, 0.25) (2 valleys). Here k is in the reciprocal axes of the conventional cell. Valleys with a barrier of under 15 meV between them count as one."]}, "run_times": {"this_property": ["r²SCAN single point, 2 runs (12 atoms): 12 s (32 k-points) and 27 s (135 k-points) on 4 vCPUs (AMD EPYC).", "r²SCAN single point with band energies, 2 runs (12 atoms, 32 k-points): 9 s (bands at 56 k-points) and 16 s (bands at 80 k-points) on 16 vCPUs (AMD EPYC).", "r²SCAN+SOC single point with band energies, 4 runs (12 atoms, 32 k-points): from 35 s (bands at 46 k-points) to 89 s (bands at 209 k-points) on 16 vCPUs, summing to 3.8 min.", "BoltzTraP2, band interpolation and Boltzmann transport (12 atoms, 12 bands, 472 irreducible k-points): 5 s on 4 vCPUs (Intel Xeon).", "BoltzTraP2, band interpolation and search for valleys (12 atoms, 12 bands, 472 irreducible k-points): 3 s on 4 vCPUs (Intel Xeon).", "Together these used 70 vCPU-minutes."]}}